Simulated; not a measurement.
{"film": "amorphous InGaZnO₄ (cooled at 270 K/ps)", "defect": "an oxygen vacancy", "method": "Plane-wave PAW DFT in VASP 6.6.1, with the potentials In_d, Ga_d_GW, Zn, O and H, at 450 eV, in a periodic amorphous cell of about 72 metal atoms, made self-consistent at the one k-point (¼, ¼, ¼). Each run begins with a rough one in PBEsol, which in a charged cell gives a BRMIX warning, as it starts from neutral atoms. Every run is a single point at a structure that r²SCAN relaxed in our DFT code, in a cell that a learned potential had quenched. A defect's structure is a minimum from a search about one site. It needn't be the lowest there, nor its charge the stable one. The cell has one defect for about 100 O, and a uniform background cancels any charge. Its O are matched to the perfect film's by the least movement, which also names any vacant site, and a distance from the defect is from the nearest of that site and its H. r²SCAN and LAK are meta-GGAs, and HSE06 is a screened hybrid. A shift is a core electron's binding energy, as XPS sees it, less its element's mean in the perfect cell. An initial-state shift has no hole, and is that of the depth of r²SCAN's 1s level, for the metals too. A shift with the hole comes from the cost in total energy of taking an electron from one atom's O 1s, In 3d, Ga 2p or Zn 2p shell and out of the cell, while the valence electrons relax, without spin, and the atoms and the other core electrons are held. That cost less the 1s level's depth is set against its mean over eight O, or two atoms of that metal, drawn at random from the perfect cell, and the difference is added to the initial-state shift. A defect's cell is aligned with the perfect one on the levels of the half of the atoms that lie furthest from the defect. The atoms described are any hydroxyl's O, the nearest metal to any H on metal and, where electrons are trapped, the nearby metal or pair of metals whose spheres gain most s electrons in r²SCAN. Beside an H, those must also match the metals that hold the electrons in our DFT code. If that leaves no O or no metal, the most changed one is added, which is that within 4 Å whose 1s level the defect moves most, up or down. In, Ga and Zn count as bonded to O within 2.65, 2.35 and 2.5 Å, and to H within 2.45, 2.2 and 2.25, and H to O within 1.3.", "film's_making": "The film is modelled by 8 cubic, periodic and stoichiometric cells of 168 atoms, with no surface and no hydrogen of their own. A learned potential cooled each from a melt, at 270 K/ps from 1,900 to 700 K, at no pressure. r²SCAN relaxed the cells to zero pressure, though a cube keeps a shear stress of about 1 GPa, and aged them: it put a vacancy (neutral, and +2) or a proton at each O, or a hydride beside each metal atom, relaxed, undid that and relaxed again, and kept any form that was over 0.04 eV lower with no O–O or metal–metal bond. A wider search can still find lower ones. A sputtered or ALD film isn't made so, and its structure may differ.", "known_errors": "An initial-state shift can have the wrong sign beside a defect: in our first 450 or so defects, r²SCAN's hole added 0.4 to 1.0 eV at a hydroxyl, and took 0.3 to 1.0 eV from a metal with trapped electrons, 0.2 ± 0.1 from a hydride's metal and 0.1 ± 0.2 from an O beside a vacancy. Beside a charged defect that was alone, with no free carriers, the shifts would be roughly 0.2 eV higher for each positive charge and lower for each negative one, which can be 100% of them, and that isn't added. The few drawn atoms leave the zero of the shifts with a hole unsure by about 0.04 eV, or 8% of a shift of 0.5 eV. In five defects' cells, a cutoff of 600 eV or four k-points moved r²SCAN's shifts by at most 0.01 eV, or 2% of their mean size. Between gases, such shifts were within about 5% of those of PySCF with all electrons, though each metal had only two or three gases. No larger cell was tried, and no second code has repeated a film.", "lab_check": "Against hydroxyls' measured O 1s shifts in eight crystalline hydroxides and oxyhydroxides, r²SCAN's were 14% (0.16 eV) off on average, mostly too small, which passes our bar of 25%. LAK's and HSE06's were 12% off. In amorphous InGaZnO₄, ZnGa₂O₄ and ZnAl₂O₄, seven separations of O 1s from a metal's line, less the same in that metal's own oxide, were 92% (0.23 eV) off in r²SCAN, which misses that bar, though the sources themselves scatter by 0.1 to 0.3 eV. The shifts of metal–metal bonds in GaSe and InSe had the right sign and were 33% too small, but are too few for a test. No shift at a vacancy or a hydride was checked.", "series": "XPS shifts: oxygen vacancies in amorphous InGaZnO₄ (cooled at 270 K/ps)", "cell": {"name": "cell 8, site 156", "atoms_with_no_defect": "In24 Ga24 Zn24 O96", "side_Å": 12.96, "film's_density_g/cm³": 5.75}, "charge": "+2", "metals_about_the_vacant_site_in_the_perfect_film": "InGaZn2", "atoms_within_4_Å_of_the_defect_or_described_below,_by_their_numbers_in_this_cell,_xyz_in_Å": "the vacant site: 0.00 0.00 0.00; O 140: 1.49 0.60 1.21; Ga 37: 1.83 -1.14 0.50; In 16: 0.91 0.45 -2.16; O 73: 1.49 -1.38 -1.30; O 165: -1.30 -0.37 2.34; Zn 67: 0.20 1.15 2.48; Zn 50: -2.66 -0.43 0.95; O 130: -1.02 0.71 -2.65; O 123: 0.95 -2.27 1.59; O 103: 2.65 1.28 -1.20; O 119: -2.88 1.37 0.14; Ga 35: 2.71 1.85 0.52; O 155: -3.02 -1.32 -0.75; Ga 31: -0.54 -2.13 2.59; Zn 55: -2.84 0.70 -1.86; O 127: -1.03 2.57 2.31; Ga 24: -2.01 2.89 0.80; O 111: 0.73 2.78 -2.59; O 84: 3.65 -1.12 0.64; In 14: -2.07 -2.45 -2.28; O 82: -0.48 -1.91 -3.48", "about_this_form": ["The perfect film here is a lower form of the cell, to which the search for this defect led, though the drawn atoms are the first form's."], "atoms": [{"line": "O 1s of atom 73", "is": "the most changed O within 4 Å", "neighbours_(and_how_many_O_each_metal_has)": "Ga at 1.85 Å (4 O), In at 2.11 Å (5 O), In at 2.13 Å (5 O)", "from_the_defect_Å": 2.42, "in_the_perfect_film": "Ga at 1.88 Å (5 O), In at 2.01 Å (5 O), In at 2.09 Å (6 O)", "moved_from_there_Å": 0.35, "initial-state_shift_in_r²SCAN_eV": 0.61, "of_which_the_change_from_the_perfect_film_eV": 0.87, "shift_with_the_hole_eV": {"r²SCAN": 0.72, "LAK": 0.73, "HSE06": 0.76}}, {"line": "In 3d of atom 16", "is": "the most changed metal within 4 Å", "neighbours": "O at 2.01, 2.11, 2.15, 2.19 and 2.37 Å; nearest metal Ga at 3.00 Å", "from_the_defect_Å": 2.38, "in_the_perfect_film": "O at 2.05, 2.09, 2.18, 2.30, 2.33 and 2.43 Å; nearest metal Ga at 2.95 Å", "moved_from_there_Å": 0.59, "initial-state_shift_in_r²SCAN_eV": 0.84, "of_which_the_change_from_the_perfect_film_eV": 0.63, "shift_with_the_hole_eV": {"r²SCAN": 0.85, "LAK": 0.83, "HSE06": 0.88}}], "other_atoms_within_4_Å": {"columns": "the atom (and its neighbours), its distance from the defect in Å, its initial-state shift in r²SCAN, and the change in that from the perfect film, in eV", "rows": ["O 140 (Ga2Zn, was Ga3Zn) 2.01 0.79 0.65", "Ga 37 (4 O, was 5 O) 2.21 0.29 0.54", "O 165 (Ga2Zn2) 2.70 1.11 0.26", "Zn 67 (4 O) 2.74 0.57 0.20", "Zn 50 (4 O) 2.86 0.32 0.22", "O 130 (In2GaZn) 2.93 0.06 0.05", "O 123 (Ga2Zn) 2.93 0.19 0.35", "O 103 (InGa2) 3.18 0.36 0.36", "O 119 (GaZn3) 3.20 0.46 -0.19", "Ga 35 (4 O) 3.32 0.33 0.25", "O 155 (In2Zn2, was In2Zn) 3.38 0.14 0.24", "Ga 31 (4 O) 3.40 0.15 0.15", "Zn 55 (6 O, was 4 O) 3.46 -0.21 -0.21", "O 127 (GaZn2) 3.60 -0.04 -0.26", "Ga 24 (4 O) 3.61 -0.25 -0.12", "O 111 (In2GaZn, was InGaZn) 3.87 0.54 0.56", "O 84 (Ga2Zn) 3.87 0.39 0.73", "In 14 (5 O) 3.93 -0.23 0.11", "O 82 (In3) 4.00 -0.64 -0.12"]}, "initial-state_shifts_in_r²SCAN_of_the_cell's_95_O": {"mean_change_from_the_perfect_film_of_the_12_within_4_Å_eV": 0.29, "greatest_eV": {"here": 1.11, "at_the_same_sites_in_the_perfect_film": 0.85}, "number_over_+0.8_eV": {"here": 5, "at_the_same_sites_in_the_perfect_film": 2}}, "rough_addition_to_the_shifts_beside_the_defect_if_it_were_alone,_with_no_background_or_free_carriers,_as_a_point_charge_in_the_film's_calculated_static_permittivity_eV": 0.42, "mean_seconds_for_one_hole_on_16_vCPUs,_with_the_last_two_starting_from_r²SCAN's_orbitals": {"the start in PBEsol": 292, "r²SCAN": 466, "LAK": 557, "HSE06": 3154}, "run_times": ["r²SCAN ground state, with core levels and field gradients, in VASP, 2 runs (167 to 168 atoms): 636 to 674 s each on 16 vCPUs (AMD EPYC, Intel Xeon).", "single points with a core hole in r²SCAN, then LAK, then HSE06, in VASP, 2 runs (167 atoms): 4,208 to 4,731 s each on 16 vCPUs (AMD EPYC, Intel Xeon).", "LAK ground state, with core levels and field gradients, in VASP (167 atoms): 756 s on 16 vCPUs (Intel Xeon).", "HSE06 ground state, with core levels and field gradients, in VASP (167 atoms): 3,875 s on 16 vCPUs (AMD EPYC)."]}